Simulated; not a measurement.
{"formula": "K3Ca2USe6", "space_group": "C2/m", "property": "altermagnetism and spin splitting", "method": {"name": "r²SCAN+rVV10", "program": "dft", "known_error": "Its classing of a given order agreed with a second analysis for all 137 antiferromagnets in our tests, so it is as sure as the calculated order and structure."}, "notes": ["These values belong to the calculated collinear order, which may well not be the real one, and another order would have others.", "The values leave out spin–orbit coupling.", "The remaining notes are on the crystal's structure and ground state.", "A partly filled 5f shell has several states in r²SCAN, and a calculation can end in one that is up to 0.1 eV per atom above the lowest, with another gap and another ranking of the magnetic orders.", "The moments on uranium are the spins alone, without the orbital moment, which opposes the spin and is usually as large or larger. The real moments on uranium, and their order, may be quite different, or they may vanish.", "r²SCAN puts the filled 5f levels of uranium too high and the empty ones too low, so the real gap may be much wider than r²SCAN's.", "With spin–orbit coupling a gap in r²SCAN+rVV10 is usually too narrow, so it needn't be nearer the real one than the gap without.", "r²SCAN+rVV10 can choose the wrong magnetic order, or give one to a crystal that really has none."], "caution": "The crystal's structure or ground state is in some doubt; see the notes after the results.", "structure": {"cell": {"a": 7.324, "b": 12.678, "c": 7.903, "beta": 107.99}, "sites": [["K", "2a", 0, 0, 0], ["K", "4g", 0, 0.3279, 0], ["Ca", "4h", 0, 0.1661, 0.5], ["U", "2d", 0, 0.5, 0.5], ["Se", "4i", 0.2569, 0, 0.7086], ["Se", "8j", 0.2262, 0.3429, 0.7074]], "relaxed_in": "r²SCAN+rVV10", "starting_structure": "a calculated one from the Alexandria database"}, "values": {"is_altermagnet": false, "largest_spin_moment_within_a_sphere_μB": 1.35}, "ground_state": {"method": "r²SCAN+rVV10", "program": "dft", "energy_above_hull_meV_per_atom": 0, "magnetic_order": "antiferromagnetic"}, "notes_on_the_results": {"notes": ["In the calculated order, spins are opposed in 2/3 of the U–U pairs at 7.32 Å and in none at 7.90 Å. The real crystal's pattern can be another.", "It isn't an altermagnet, since a translation takes one spin's atoms to the other's, which makes the two spins' bands the same at every k-point. None of the orders that were searched is one.", "The remaining notes are on the crystal's structure and ground state.", "The spins lie 7.3 Å or more apart and hardly couple, so they would be paramagnetic at all but the lowest temperatures.", "The ground state's band edges weren't searched for again with spin–orbit coupling, so its gap with that may be too wide."]}}